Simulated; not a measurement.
{"formula": "GdYO2S", "space_group": "P3m1", "property": "orbital make-up of the electronic states", "method": {"name": "r²SCAN, with Löwdin's projections of the states", "program": "our DFT code", "known_error": "In our tests on 61 crystals, our DFT code and VASP agreed within 0.05 eV on a centre and 1 point on a share nine times in ten, but another choice of orbitals often changes a share by 10 to 60% of itself, and typically moves a centre by 0.1 eV, or by 0.3 for an early metal's d and 0.7 for a metal's p."}, "notes": ["Our DFT code projects the states on free atoms' orbitals, made orthogonal by Löwdin's method, and our own script averages over energy, so counts and shares are approximate.", "A shell's centre is the mean energy of the middle 80% of its filled states, over all its element's atoms, and its marks are the means around their 10% and 90% points. Its count includes its share of the bonds, so a formally empty shell has one too.", "What a shell has below the lowest energy that is counted, as in the 2s bands of N, O and F, is left out, so its count can be short.", "r²SCAN puts Gd's filled 4f states about 3 eV too high, and its empty ones too low.", "Energies are from the valence-band top, and states are counted down to −12 eV. A shell may have gaps between its marks, so its centre is a mean and needn't be a level. Weight in a distant band can pull a mark far out, and the centre too.", "The shares of the highest filled and the lowest empty state are means over any states that are degenerate with them. Those within 0.3 eV can differ, since a flatter band nearby can outweigh that state.", "The rest of the states lies in shells that aren't named, such as most elements' outer s, or in no orbital, as between the atoms. Most metals' empty p shells aren't projected on, so their neighbours' counts and shares take in part of that weight.", "The d shells of Gd and Y are wide enough to take in part of the neighbours' states, so their weight in the filled states can be too high.", "These states are calculated without spin–orbit coupling, which would split Gd 4f.", "The remaining notes are on the crystal's structure and ground state.", "The gap in r²SCAN is typically 20 to 30% too narrow, by our tests.", "r²SCAN can choose the wrong magnetic order, or give one to a crystal that really has none."], "structure": {"cell": {"a": 3.824, "c": 6.634}, "sites": [["Gd", "1a", 0, 0, 0], ["Y", "1b", "1/3", "2/3", 0.4353], ["O", "1a", 0, 0, 0.3495], ["O", "1b", "1/3", "2/3", 0.0916], ["S", "1c", "2/3", "1/3", 0.7151]], "relaxed_in": "r²SCAN", "starting_structure": "a calculated one from the Open Quantum Materials Database"}, "values": {"filled_shells": {"Gd 5d": {"electrons_per_atom": 1.4, "centre_eV": -2.85, "lower_mark_eV": -6.6, "upper_mark_eV": -1.2}, "Gd 4f": {"electrons_per_atom": 7.1, "centre_eV": -3.02, "lower_mark_eV": -3.4, "upper_mark_eV": -2.4}, "Y 4d": {"electrons_per_atom": 1.4, "centre_eV": -2.8, "lower_mark_eV": -6.5, "upper_mark_eV": -1.2}, "O 2p": {"electrons_per_atom": 4.9, "centre_eV": -2.56, "lower_mark_eV": -3.7, "upper_mark_eV": -1.1}, "S 3p": {"electrons_per_atom": 4.8, "centre_eV": -1.46, "lower_mark_eV": -3.1, "upper_mark_eV": -0.5}}, "shares_within_0.3_eV_of_the_valence_band_top_percent": {"S 3p": 78, "O 2p": 13, "Y 4d": 3, "Gd 5d": 3, "Gd 4f": 2, "the rest": 2}, "shares_within_0.3_eV_of_the_conduction_band_bottom_percent": {"Gd 4f": 31, "Gd 5d": 29, "Y 4d": 23, "O 2p": 6, "S 3p": 1, "the rest": 9}, "shares_of_the_highest_filled_state_percent": {"S 3p": 83, "O 2p": 10, "Gd 4f": 2, "Y 4d": 1, "Gd 5d": 1, "the rest": 1}, "shares_of_the_lowest_empty_state_percent": {"Gd 5d": 42, "Y 4d": 39, "Gd 4f": 9, "O 2p": 7, "the rest": 4}}, "ground_state": {"method": "r²SCAN", "program": "our DFT code", "energy_above_hull_meV_per_atom": 2, "magnetic_order": "antiferromagnetic"}, "run_times": {"this_property": ["Our DFT code, r²SCAN single point with density of states (20 atoms, 4×4×4 k-mesh, 9×9×9 k-mesh for the density of states, spin-polarised): 4.1 min on 16 vCPUs (Intel Xeon)."]}}